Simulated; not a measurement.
{"formula": "BiF3", "space_group": "P6_3/mmc", "property": "refractive index and optical absorption", "method": {"name": "r²SCAN by independent particles, moved to HSE06's gap, without excitons, local fields, phonons or spin–orbit coupling", "program": "dft", "known_error": "In our tests on 54 crystals with direct gaps over 1.2 eV, it missed the refractive index measured below the gap by 3% on average, while Abbe numbers were about a quarter too high, and absorption near the edge was often only half the measured."}, "notes": ["The onsets share the error of HSE06's gap. In our tests on 56 compounds of Tl, Pb or Bi, HSE06 without spin–orbit coupling missed the measured gap by 0.5 eV on average, and was usually too wide.", "Coordinates of k are in the reciprocal axes of the conventional cell.", "The remaining notes are on the crystal's structure and ground state.", "Without spin–orbit coupling, the gap in r²SCAN of a compound of Pb, Bi or Po can be far wider than the real one, as it is in PbTe and Bi₂Te₃.", "With spin–orbit coupling a gap in r²SCAN is usually too narrow, so it needn't be nearer the real one than the gap without."], "caution": "Some of these results are doubtful; see the notes after them.", "values": {"refractive_index_at_long_wavelengths": 1.88, "electronic_permittivity": 3.54, "refractive_index_at_589_nm": 1.91, "refractive_index_at_589_nm_by_polarisation": {"across c": 1.9, "along c": 1.93}, "birefringence_at_long_wavelengths": 0.025, "birefringence_at_589_nm": 0.028, "abbe_number": 41, "onset_of_direct_absorption_at_1_per_μm_eV": 6.79, "onset_above_band_gap_eV": 0.02, "onset_of_direct_absorption_at_10_per_μm_eV": 6.83, "direct_absorption_at_589_nm_per_μm": 0, "efficiency_of_an_ideal_solar_cell_0.5_μm_thick_by_direct_absorption_percent": 0.0}, "measured": ["Measured on BiF3 (phase not stated): refractive index 1.74 (at 589 nm).", "Measured on BiF3 (cubic, Fm-3m): refractive index 1.74 (at 589 nm)."], "structure": {"cell": {"a": 4.079, "c": 7.155}, "sites": [["Bi", "2c", "1/3", "2/3", 0.25], ["F", "2b", 0, 0, 0.25], ["F", "4f", "1/3", "2/3", 0.5781]], "relaxed_in": "r²SCAN", "starting_structure": "a calculated one from the Open Quantum Materials Database"}, "ground_state": {"method": "r²SCAN", "program": "dft", "energy_above_hull_meV_per_atom": 40, "magnetic_order": "none"}, "notes_on_the_results": {"notes": ["Every transition is moved up by 0.91 eV, which makes the least direct gap 6.79 eV, as in HSE06. That is also its band gap, to within 0.02 eV.", "The transition across r²SCAN's least direct gap, at a point near k = (0.5, 0, 0.41), is allowed: its Kane energy 2|p|²/m is 1.12 eV, as a mean over polarisations (0.00 across c and 3.4 along c). Another strong transition lies only 0.09 eV higher, and isn't counted.", "Up to 14 eV, the mean ε₂, smoothed by 0.1 eV, has peaks of 7.6 at 8.5 eV, 6.7 at 9.1 eV and 4.1 at 10.6 eV.", "Spin–orbit coupling, which is left out, narrows the least direct gap by 1.07 eV, and may move the onsets by as much.", "The remaining notes are on the crystal's structure and ground state.", "The crystal lies 40 meV per atom above another structure of this formula, in space group Pnma."]}, "run_times": {"this_property": ["HSE06 single point with band energies (8 atoms, 75 k-points, bands at 9 k-points): 12 s on 16 vCPUs (Intel Xeon).", "r²SCAN single point with independent-particle optics (8 atoms, 196 k-points, 61 bands, k·p interpolation between the k-points): 25 s on 4 vCPUs (Intel Xeon).", "r²SCAN single point with independent-particle optics (8 atoms, 196 k-points, 1 k-point for the optics, 17 empty bands): 8 s on 4 vCPUs (Intel Xeon).", "Together these used 5.4 vCPU-minutes."]}}